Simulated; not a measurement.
{"formula": "C14H20Cl2N4O4", "space_group": "P-1", "property": "refractive index and optical absorption", "method": {"name": "r²SCAN+rVV10 by independent particles, moved to HSE06's gap, without excitons, local fields, phonons or spin–orbit coupling", "program": "dft", "known_error": "In our tests on three crystals of molecules or rare-gas atoms the refractive index was 6 to 9% too high, partly because their relaxed cells are denser than the measured ones."}, "notes": ["Local fields, which are strong in a molecule or a molecular ion, would lower the index most along its bonds, and can halve the birefringence, though they hardly changed a carbonate's.", "The onsets rest on HSE06's gap, which is too narrow in such crystals, and leave out excitons, which lower a real edge and so take back much of that error, or reverse it. In our two tests, that gap lay 0.3 and 0.4 eV above the measured edge of absorption.", "Coordinates of k are in the reciprocal axes of the conventional cell.", "The remaining notes are on the crystal's structure and ground state.", "In a crystal of molecules, the gap in r²SCAN+rVV10 was typically 35 to 45% narrower than by G₀W₀ in our tests."], "structure": {"cell": {"a": 6.106, "b": 7.533, "c": 10.251, "alpha": 100.26, "beta": 89.11, "gamma": 115.36}, "sites": [["C", "2i", 0.0181, 0.4853, 0.3267], ["C", "2i", 0.0867, 0.3547, 0.9844], ["C", "2i", 0.1489, 0.6961, 0.0658], ["C", "2i", 0.2091, 0.3159, 0.6389], ["C", "2i", 0.2046, 0.8153, 0.4664], ["C", "2i", 0.2334, 0.548, 0.0482], ["C", "2i", 0.298, 0.8991, 0.1376], ["H", "2i", 0.1455, 0.623, 0.7356], ["H", "2i", 0.1523, 0.2406, 0.9746], ["H", "2i", 0.1591, 0.1798, 0.679], ["H", "2i", 0.1367, 0.8576, 0.5603], ["H", "2i", 0.2932, 0.3036, 0.5449], ["H", "2i", 0.2702, 0.2811, 0.2729], ["H", "2i", 0.284, 0.9454, 0.4184], ["H", "2i", 0.3391, 0.4425, 0.7092], ["H", "2i", 0.3415, 0.765, 0.4853], ["H", "2i", 0.4131, 0.5832, 0.0885], ["O", "2i", 0.1957, 0.4505, 0.3437], ["O", "2i", 0.3683, 0.2048, 0.244], ["N", "2i", 0.0057, 0.6542, 0.3818], ["N", "2i", 0.2062, 0.0209, 0.1794], ["Cl", "2i", 0.3913, 0.0306, 0.8344]], "relaxed_in": "r²SCAN+rVV10", "starting_structure": "a measured one from the Crystallography Open Database"}, "values": {"refractive_index_at_long_wavelengths": 1.77, "electronic_permittivity": 3.12, "refractive_index_at_589_nm": 1.83, "refractive_index_at_589_nm_by_polarisation": {"at 22° from c": 1.51, "at 18° from a": 1.81, "at 28° from b": 2.13}, "birefringence_at_long_wavelengths": 0.495, "birefringence_at_589_nm": 0.616, "abbe_number": 13, "onset_of_direct_absorption_at_1_per_μm_eV": 3.74, "onset_above_band_gap_eV": 0.05, "onset_of_direct_absorption_at_10_per_μm_eV": 3.74, "direct_absorption_at_589_nm_per_μm": 0, "efficiency_of_an_ideal_solar_cell_0.5_μm_thick_by_direct_absorption_percent": 0.4}, "ground_state": {"method": "r²SCAN+rVV10", "program": "dft", "energy_above_hull_meV_per_atom": 317, "magnetic_order": "none"}, "notes_on_the_results": {"notes": ["Every transition is moved up by 0.81 eV, which makes the least direct gap 3.74 eV, as in HSE06. The band gap in HSE06 is 3.68 eV, and without phonons nothing is absorbed between the two.", "The transition across r²SCAN+rVV10's least direct gap, at the zone-boundary point k = (0, 0.5, −0.5), is allowed: its Kane energy 2|p|²/m is 1.52 eV, as a mean over polarisations.", "Some polarisation reaches 1 per μm at 3.74 eV, and at 5.62 eV all of them do, a spread of 1.89 eV. The first polarisation lies at 36° from b and the last at 14° from c, 84° apart. In between, the strongest absorption falls back to 0.46 per μm, at 4.21 eV.", "Up to 11 eV, the mean ε₂, smoothed by 0.1 eV, has 6 peaks, of which the lowest in energy and the most prominent are 7.3 at 3.8 eV, 1.5 at 5.0 eV, 3.9 at 6.3 eV and 1.5 at 8.1 eV.", "The remaining notes are on the crystal's structure and ground state.", "Its volume ends 8% smaller than in the measured structure from which it began. The calculation leaves out thermal and zero-point expansion."]}, "run_times": {"this_property": ["HSE06 single point with band energies (44 atoms, 24 k-points, bands at 5 k-points): 26 s on 16 vCPUs (AMD EPYC).", "r²SCAN+rVV10 single point with independent-particle optics (44 atoms, 40 k-points, 20-point k-mesh for the optics, 171 bands, k·p interpolation between the k-points): 19 s on 16 vCPUs (AMD EPYC).", "r²SCAN+rVV10 single point with independent-particle optics (44 atoms, 40 k-points, 1 k-point for the optics, 61 empty bands): 20 s on 16 vCPUs (AMD EPYC).", "Together these used 17 vCPU-minutes."]}}